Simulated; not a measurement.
{"formula": "Cu2O", "space_group": "Pn-3m", "property": "point defect", "of": {"defect": "interstitial O"}, "method": {"name": "HSE06 supercell at one k-point, with the atoms relaxed from where r²SCAN left them after a search in PBEsol, and corrected for its size, with r²SCAN's changes of energy in a larger supercell of 120 atoms", "program": "VASP 6.6.1, with our DFT code for the band gap and the permittivities, and pydefect 0.10.1 for the correction", "known_error": "This sort of defect wasn't checked systematically, but donors' levels deeper than 0.1 eV were 0.3 eV from measured ones on average, and anion vacancies' 0.5 eV; those tests had no larger supercell and no relaxation in the hybrid."}, "notes": ["Each charge's spin was chosen in PBEsol, at a k-point that splits degenerate levels, so a higher one may be the true one. Only the nearest neighbours are listed, so longer bonds may be left out.", "The remaining notes are on the crystal's structure and ground state.", "r²SCAN binds monovalent Cu in oxides too weakly against divalent Cu and the metal, by about 0.1 eV for each Cu atom in our test against measurement. So it makes Cu₂O unstable against CuO and Cu, though the real one is stable.", "r²SCAN puts Cu's and Ag's filled d levels too high, so such a compound's gap is typically 0.8 to 1.5 eV too narrow, and can close."], "caution": "Some of these results are doubtful; see the notes after them.", "values": {"host_band_gap_eV": 2.03, "stable_charges": null, "transition_levels": [{"charges": "+1/-1", "above_valence_band_eV": null, "below_conduction_band_eV": null}, {"charges": "-1/-2", "above_valence_band_eV": 1.96, "below_conduction_band_eV": 0.07}]}, "structure": {"origin_choice": 2, "cell": {"a": 4.246}, "sites": [["Cu", "4b", 0, 0, 0], ["O", "2a", 0.25, 0.25, 0.25]], "relaxed_in": "r²SCAN", "starting_structure": "a measured one from the Crystallography Open Database"}, "ground_state": {"method": "r²SCAN", "program": "our DFT code", "energy_above_hull_meV_per_atom": 27, "magnetic_order": "none"}, "notes_on_the_results": {"notes": ["Charges from +2 to −2 were calculated, in a supercell of 54 atoms whose images lie 9.5 Å apart. There, at one mean-value k-point, away from Γ, VASP relaxed 19 defect structures with PBEsol, and then, with r²SCAN, the best at each charge that the defect held. A relaxation stops, often at its first step in the second functional, once it is predicted to gain under 4 meV more in the first or 8 meV in the second, and that gain is counted. One that runs out of steps may have up to 50 meV left. The size correction (after Kumagai and Oba) uses a static permittivity of 9.2.", "VASP then relaxed the perfect cell and six of the defect's structures in HSE06, on the same lattice. The perfect cell's atoms moved by up to 0.01 Å, which gained 0.01 eV, and the defect's structures were given the same moves beforehand. The valence-band top is the perfect cell's highest level, moved by r²SCAN's step from its k-point to the true top, and the gap of 2.0 eV is HSE06's by our DFT code.", "At a charge of 0 it was run only without spin, between two states that have spin. So a lower state there may have been missed, and the level that skips it isn't settled.", "With r²SCAN, VASP also relaxed the states that are stable or nearly so in a larger supercell, of 120 atoms whose images lie 12.7 Å apart, and corrected them likewise. That changed their energies by +0.07 eV at 0, +0.06 eV at −1 and +0.06 eV at −2. HSE06 wasn't run in that cell, and its energies at those charges are given the same changes.", "As the Fermi level rises through the gap, the defect's charge seems to go from +1 to −1, then −2. (+1/−1) isn't settled, and came out 1.00 eV above the valence-band top and 1.03 eV below the conduction-band bottom. It takes more than one electron at once (negative U), and there the charge 0 lies 0.27 eV higher. (−1/−2) lies 1.96 eV above the valence-band top and 0.07 eV below the conduction-band bottom.", "Counting from the valence-band top, the study from r²SCAN's energies, in the same gap, has (0/−1) at 1.37 eV.", "At a charge of −2, it has 6 Cu at 2.11 to 2.18 Å and 2 O at 2.54 Å, and 4 O atoms have moved 0.6 to 0.7 Å off their sites. At a charge of −1, with one unpaired electron and 57% of the atoms' spin on one Cu and one O, it has 4 Cu at 1.86 to 2.06 Å. At a charge of +1, with three unpaired electrons and 75% of the atoms' spin on four Cu and one O, it has 4 Cu at 1.95 Å.", "At a charge of +2 the run of a structure that isn't among the stable ones in r²SCAN didn't finish soundly, and is left out.", "The defect's own relaxation in HSE06 gained 0.04 eV at +1, 0.04 eV at 0, 0.09 eV at −1 and 0.05 eV at −2.", "The following capture's numbers are only for information, and aren't settled, since one of its two states isn't counted as stable. At a charge of 0 the defect can capture an electron from the conduction-band bottom, which frees 1.30 eV. The atoms then move, by 2.4 amu^½ Å in mass-weighted distance, and give 0.14 eV to phonons, so the emission peaks at 1.16 eV. Of that relaxation, 0.02 eV is the correction for the cell's size, mostly for the ions' polarisation beyond it. The motion and its forces are only those within the cell. By the forces that set off that motion, the phonons' mean energy is 35 meV, and so the Huang–Rhys factor is 3.8. That makes the band 0.16 eV wide at half its height in the cold, and 0.21 eV at 300 K. The two states' parabolas cross 2.5 eV up, which is the classical barrier to capture without light. Any error in HSE06's gap passes into these energies. This capture is at the level (0/−1), 0.73 eV above the valence-band top and 1.30 eV below the conduction-band bottom. That isn't among the levels above, since the state at a charge of 0 misses being stable by 0.27 eV where it comes nearest. In that state, it has 4 Cu at 1.95 Å.", "That near the conduction-band bottom, and at so high a charge, (−1/−2) may not lie in the gap at all, given the error of the correction for the cell's size."]}, "run_times": {"this_property": ["Our DFT code, r²SCAN single point (6 atoms, 108 k-points): 4 s on 4 vCPUs (AMD EPYC).", "Our DFT code, HSE06 single point (6 atoms, 256 k-points): 11 s on 16 vCPUs (AMD EPYC).", "Our DFT code, r²SCAN single point with band energies (6 atoms, 256 k-points, bands at 4 k-points): 6 s on 4 vCPUs (AMD EPYC).", "Our DFT code, r²SCAN DFPT Γ-point phonons, permittivity and Born charges with their ground state (6 atoms, 500 k-points, 500-point k-mesh for the density and further k-points of its own for the field's response): 13 s on 16 vCPUs (AMD EPYC).", "pydefect, finite-size charge corrections, 35 runs: 1 to 3 s each on 4 vCPUs, summing to 78 s.", "Its runs, timed or not, include those on the perfect crystal, and the semilocal search for the defect's structures."]}}